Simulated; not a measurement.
{"formula": "CsAuBr3", "space_group": "I4/mmm", "property": "each d shell's own U and V, and the gap and moments with them", "method": {"name": "linear response for U and V, starting from the crystal as relaxed in r²SCAN+rVV10", "program": "dft", "settings": {"element": "Au"}, "run_in": "PBEsol+U+V", "as_run": ["The DFT code calculated U and V by linear response in PBEsol, without spin and with no atom moved, and repeated that until they were self-consistent."], "by_quantity": ["band gap: PBEsol with its own U and V"], "in_general": "U, the repulsion within a d shell, and V, that with the ligands' p shells, come from their occupations' response to shifted levels, self-consistently in PBEsol, on the ground state's structure and magnetic order. A U belongs to its functional and orbitals, here the 2+ ions'. Gaps missed measured ones by 0.7 eV on average. A 3d oxide's valence top can be falsely O p, as in LiCoO₂. The DFT code calculates the states, their responses and each U and V. Our own scripts take means, gaps and orbitals' shares from its outputs, and the middle of any V that it gives only as a range.", "caveats": ["U and V are calculated, but the orbitals on which they act were chosen here partly for giving gaps nearer to some measured ones, perhaps including this crystal's."]}, "notes": ["The DFT code calculated U and V by linear response in PBEsol, without spin and with no atom moved, and repeated that until they were self-consistent."], "values": {"mean_U_by_linear_response_in_eV": 7.42, "mean_V_to_the_ligands_by_linear_response_in_eV": 0.19, "band_gap_by_PBEsol+U+V_in_eV": 0.17, "largest_moment_of_an_atom_by_PBEsol+U+V_in_μB": 0, "d_share_of_the_valence-band_top_by_PBEsol+U+V_in_%": 29}, "structure": {"cell": {"a": 7.677, "c": 11.26}, "sites": [["Cs", "4d", 0, 0.5, 0.25], ["Au", "2a", 0, 0, 0], ["Au", "2b", 0, 0, 0.5], ["Br", "4e", 0, 0, 0.2174], ["Br", "8h", 0.2704, 0.2704, 0]], "relaxed_in": "r²SCAN+rVV10", "starting_structure": "a calculated one from the Materials Project"}, "notes_on_the_results": {"notes": ["U: Au2 7.42 eV. V: Au–Br 0.14 eV at 2.49 Å and 0.31 eV at 3.18 Å.", "The d shell is full on Au1, which gets no U, since a full shell barely responds. Where the same element also has open shells, the full ones' bonds keep a V, of −0.42 to 0.48 eV.", "Raising the d levels of one Au atom drives electrons out of its shell at 0.123 per eV with the potential held, and at 0.0639 once the other electrons have responded. U is roughly the difference of those two rates' reciprocals.", "Occupations of the natural d orbitals, out of 1: Au2, 9.53 electrons, 0.99 × 3, 0.97, 0.82 of each spin; Au1, 9.48 electrons, 0.99 × 3, 0.94, 0.84 of each spin.", "Band gap: U and V give 0.17 eV, the same U alone gives 0.14 eV, and plain PBEsol gives 0.25 eV.", "Within 0.3 eV of the k-mesh's band edges, the valence band is 52% Br p, 29% Au d and 19% other orbitals, and the conduction band 74% Br p and 21% Au d. Here d is counted on the 2+ ions' orbitals, and the other orbitals are all the rest, such as s bands and the other cations' empty shells."]}, "run_times": {"this_calculation": ["PBEsol+U+V self-consistent Hubbard parameters by DFPT with ground states and bands (10 atoms, 4×4×4 k-mesh, 4-point q-mesh): 14 min on 4 vCPUs (AMD EPYC)."]}}